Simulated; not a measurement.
{"formula": "CsRb2CdH5", "space_group": "I4/mcm", "property": "point defect", "of": {"defect": "interstitial H"}, "method": {"name": "r²SCAN supercell at one k-point, searched from several starting structures in PBEsol, corrected for its size, and set against HSE06's band edges", "program": "VASP 6.6.1, with our DFT code for the band edges and the permittivity, and pydefect 0.10.1 for the correction", "known_error": "Hydrogen's levels were 0.07 eV from measured ones on average in eight semiconductors, though in wide gaps it came out deep where a shallow state is also seen; formation energies were 0.5 eV off for Schottky and Frenkel pairs, nearly all in halides, and a like calculation of neutral oxygen vacancies was 0.8 eV off."}, "notes": ["Charges from +1 to −1 were calculated, in a supercell of 72 atoms whose images lie 11.4 Å apart. There, at one mean-value k-point, away from Γ, VASP relaxed 13 defect structures with PBEsol, and then, with r²SCAN, the best at each charge that the defect held. A relaxation stops, often at its first step in the second functional, once it is predicted to gain under 4 meV more in the first or 8 meV in the second, and that gain is counted. One that runs out of steps may have up to 50 meV left. The size correction (after Kumagai and Oba) uses a static permittivity of 7.4 to 8.1 by axis.", "Only its likeliest places were calculated, so a lower one may have been missed. Only the nearest neighbours are listed, so longer bonds may be left out. HSE06 often makes so wide a gap too narrow, by a few tenths of an eV or, in the widest, by over 2 eV, so levels may lie further from one edge or both than is given, and one just inside the true gap may be missed. The edges' error also passes into the formation energies of charged states, and of those with a shallow or localised carrier.", "The remaining notes are on the crystal's structure and ground state.", "The gap in r²SCAN is typically 20 to 30% too narrow, by our tests."], "values": {"host_band_gap_eV": 3.79, "stable_charges": [1, -1], "transition_levels": [{"charges": "+1/-1", "above_valence_band_eV": 2.57, "below_conduction_band_eV": 1.21}], "formation_energy_with_fermi_level_at_valence_band_top_eV": {"+1": -1.18, "0": 1.7, "-1": 3.96}, "formation_energy_with_fermi_level_in_mid_gap_eV": 0.71, "growth_for_these_energies": {"chemical_potentials_from_elements_at_0_K_eV": {"H": -0.32}, "in_equilibrium_with": ["solid Cs₃CdH₅ from the Materials Project", "solid Rb₃Cd₁₆ (structure by analogy)", "solid RbH from the Materials Project"]}, "capture_of_a_carrier": {"charge_before": -1, "captures": "hole", "zero_phonon_line_eV": 2.26, "relaxation_energy_eV": 1.47, "mean_phonon_energy_meV": null, "huang_rhys_factor": null, "classical_barrier_to_nonradiative_capture_eV": null, "emission_peak_if_radiative_eV": null, "emission_width_at_300_K_eV": null}}, "structure": {"cell": {"a": 8.079, "c": 12.334}, "sites": [["Cs", "4a", 0, 0, 0.25], ["Rb", "8h", 0.1804, 0.6804, 0], ["Cd", "4b", 0, 0.5, 0.25], ["H", "4c", 0, 0, 0], ["H", "16l", 0.1269, 0.6269, 0.3413]], "relaxed_in": "r²SCAN", "starting_structure": "a calculated one from the Alexandria database"}, "ground_state": {"method": "r²SCAN", "program": "our DFT code", "energy_above_hull_meV_per_atom": 0, "magnetic_order": "none"}, "notes_on_the_results": {"notes": ["Aligned by the mean electrostatic potential, HSE06's valence-band top lies 0.46 eV below r²SCAN's, and its conduction-band bottom 0.16 eV above r²SCAN's, whose gap is 3.16 eV with the supercell's settings. Unless it is said below, a deep level stays put while those edges move, so its depth changes by that edge's shift.", "The level (+1/−1) takes more than one electron at once (negative U), and there the charge 0 lies 0.31 eV higher.", "At a charge of −1, it has 1 Cd at 1.94 Å, 1 Rb at 2.51 Å and 2 Cs at 2.86 Å. At a charge of +1, it has 1 H at 0.76 Å.", "By these energies the crystal can't form from H₂ at 1000 K and 1 bar (−0.71 eV for H), so the growth that needs the least of that gas is taken, whether or not it is the best. From H₂ gas at 1000 K and 1 bar, whatever else that would form, H⁺ costs −0.79 eV with the Fermi level at the valence-band top.", "At a charge of −1 the defect can capture a hole from the valence-band top, which frees 2.26 eV. The atoms then rearrange, by 10.1 amu^½ Å in mass-weighted distance, and give 1.47 eV to phonons, so the emission peaks at 0.79 eV. Of that relaxation, 0.35 eV is the correction for the cell's size, mostly for the ions' polarisation beyond it. The motion and its forces are only those within the cell. An atom moves by 1.5 Å or more, so that distance is too long if a like site lies nearer. By the forces that set off that motion, the phonons' mean energy is 69 meV, and so the Huang–Rhys factor is 21. That makes the band 0.75 eV wide at half its height in the cold, and 0.81 eV at 300 K. The two states' parabolas cross 0.11 eV up, which is the classical barrier to capture without light. Any error in HSE06's gap passes into these energies. This capture is at the level (0/−1), 2.26 eV above the valence-band top and 1.52 eV below the conduction-band bottom. That isn't among the levels above, since the state at a charge of 0 misses being stable by 0.31 eV where it comes nearest. In that state, with one unpaired electron and 69% of the atoms' spin on two Rb and two H, it has 1 H at 0.93 Å. One pair of parabolas doesn't describe so long a move, so the phonons' energy, the Huang–Rhys factor and the barrier can't be trusted. By these energies so much of what the capture frees goes to phonons that it would hardly give light, so its peak and width are only for information. The hole is taken from its band's edge, though by this method it first traps itself in this crystal, by 0.23 eV, which would lower the zero-phonon line by as much. In our tests in GaN, this method's emission peaks were 0.15 to 0.9 eV too low.", "With the Fermi level less than 1.18 eV above the valence-band top its energy is below zero, so it would form until it had pushed the Fermi level back."]}, "run_times": {"this_property": ["Our DFT code, r²SCAN single point (18 atoms, 3×3×3 k-mesh): 7 s on 4 vCPUs (Intel Xeon).", "Our DFT code, HSE06 single point with band energies (18 atoms, 16 k-points, bands at 1 k-point): 44 s on 16 vCPUs (Intel Xeon).", "Our DFT code, r²SCAN single point with band energies (18 atoms, 75 k-points, bands at 4 k-points): 11 s on 4 vCPUs (Intel Xeon).", "Our DFT code, r²SCAN DFPT Γ-point phonons, permittivity and Born charges with their ground state (18 atoms, 3×3×3 k-mesh, further k-points of its own for the field's response): 42 s on 16 vCPUs (Intel Xeon).", "pydefect, finite-size charge corrections, 15 runs: 1 to 3 s each on 4 vCPUs (AMD EPYC), summing to 27 s.", "Its runs, timed or not, include those on the perfect crystal, and any on an element, but not those behind its hull of competing phases."]}}